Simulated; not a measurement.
{"formula": "K2(OH)Br", "space_group": "P2_1/m", "property": "point defect", "of": {"defect": "interstitial H"}, "method": {"name": "HSE06 supercell at one k-point, with the atoms held where r²SCAN left them after a search in PBEsol, and corrected for its size", "program": "VASP 6.6.1, with our DFT code for the band gap and the permittivities, and pydefect 0.10.1 for the correction"}, "notes": ["Charges from +1 to −1 were calculated, in a supercell of 50 atoms whose images lie 10.0 Å apart. There, at one mean-value k-point, away from Γ, VASP relaxed eleven defect structures with PBEsol, and then, with r²SCAN, the best at each charge that the defect held. A relaxation stops, often at its first step in the second functional, once it is predicted to gain under 4 meV more in the first or 8 meV in the second, and that gain is counted. One that runs out of steps may have up to 50 meV left. The size correction (after Kumagai and Oba) uses a static permittivity of 5.4 to 6.2 by axis.", "Only its likeliest places were calculated, so a lower one may have been missed. Only the nearest neighbours are listed, so longer bonds may be left out.", "The remaining notes are on the crystal's structure and ground state.", "The gap in r²SCAN is typically 20 to 30% too narrow, by our tests."], "caution": "Some of these results are doubtful; see the notes after them.", "values": {"host_band_gap_eV": 5.17, "stable_charges": null, "transition_levels": [{"charges": "+1/-1", "above_valence_band_eV": null, "below_conduction_band_eV": null}]}, "structure": {"cell": {"a": 6.71, "b": 4.248, "c": 8.47, "beta": 108.15}, "sites": [["K", "2e", 0.205, 0.25, 0.3818], ["K", "2e", 0.2098, 0.25, 0.966], ["O", "2e", 0.8135, 0.25, 0.8281], ["H", "2e", 0.6622, 0.25, 0.7887], ["Br", "2e", 0.6784, 0.25, 0.3]], "relaxed_in": "r²SCAN", "starting_structure": "a calculated one from the Materials Project"}, "ground_state": {"method": "r²SCAN", "program": "our DFT code", "energy_above_hull_meV_per_atom": 3, "magnetic_order": "none"}, "notes_on_the_results": {"notes": ["VASP then ran HSE06 on three of the defect's structures and on the perfect cell, with the atoms held. Those are the states that were stable in r²SCAN or might become so, and the hybrid hasn't tested any other charge. The valence-band top is the perfect cell's highest level, moved by r²SCAN's step from its k-point to the true top, and the gap of 5.2 eV is HSE06's by our DFT code.", "As the Fermi level rises through the gap, the defect's charge seems to go from +1 to −1. (+1/−1) isn't settled: at a charge of 0, the study in r²SCAN, with self-interaction taken out, traps its electron, and the hybrid binds it less than that study does, and by under 0.6 eV if at all, on a structure from that study. Whatever that state's energy, the charges +1 and −1 cross 4.12 eV above the valence-band top and 1.05 eV below the conduction-band bottom, so the donor level is at least that deep. The charge of −1 may not be stable at all, since the state at a charge of 0 may lie lower.", "Counting from the valence-band top, the study from r²SCAN's energies, in the same gap, has (+1/0) at 3.42 eV; (0/−1) unsettled at 4.49 eV. That study's energy at a charge of 0 isn't plain r²SCAN's, whose self-interaction tends to spread a carrier. The trapped electron's energy is taken from its orbital, as calculated in the same structure without that carrier.", "At a charge of +1, it has 1 O at 0.98 Å. At a charge of −1, it has 4 K at 2.44 to 2.56 Å.", "With self-interaction taken out, the study in r²SCAN traps an electron 1.75 eV from the conduction-band bottom, at a charge of 0. Methods can differ by half an eV or more on such a carrier, even on one structure.", "These further numbers aren't settled. A state at a charge of 0 isn't counted, since a carrier is bound less than in r²SCAN with its self-interaction taken out. If it is counted, then by HSE06's own states, at +1, 0 and −1, the metastable (+1/0) lies 0.11 eV below the conduction-band bottom.", "HSE06 often makes so wide a gap too narrow, by a few tenths of an eV or, in the widest, by over 2 eV, so levels may lie further from one edge or both than is given, and one just inside the true gap may be missed."], "on_the_method": {"known_error": "This sort of defect wasn't checked systematically, but donors' levels deeper than 0.1 eV were 0.3 eV from measured ones on average, and anion vacancies' 0.5 eV."}}, "run_times": {"this_property": ["Our DFT code, r²SCAN single point (10 atoms, 36 k-points): 10 s on 4 vCPUs (Intel Xeon).", "Our DFT code, HSE06 single point with band energies (10 atoms, 30 k-points, bands at 3 k-points): 43 s on 16 vCPUs (Intel Xeon).", "Our DFT code, r²SCAN single point with band energies (10 atoms, 96 k-points, bands at 4 k-points): 13 s on 4 vCPUs (Intel Xeon).", "Our DFT code, r²SCAN DFPT Γ-point phonons, permittivity and Born charges with their ground state (10 atoms, 36 k-points, further k-points of its own for the field's response): 19 s on 16 vCPUs (AMD EPYC).", "pydefect, finite-size charge corrections, 16 runs: 1 to 3 s each on 4 vCPUs, summing to 35 s.", "Its runs, timed or not, include those on the perfect crystal, and the semilocal search for the defect's structures."]}}